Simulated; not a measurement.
{"formula": "BaTi4O6", "space_group": "Pmm2", "property": "electric field gradients and quadrupole couplings", "method": {"name": "r²SCAN+U (U = 1.4 eV on Ti)", "program": "dft", "known_error": "In our tests on 74 crystals, none a known magnet or with a U, 83 quadrupole couplings lay typically 10% from the measured ones, but small ones can be far off, and in four salts with nearly degenerate d orbitals Fe's Mössbauer splittings were mostly 1.6 to 3 times too large."}, "notes": ["The gradients are for atoms at rest. Vzz is the tensor's principal value of largest size. A coupling is the size of eQVzz/h, for the isotope's tabulated quadrupole moment Q (Stone, IAEA, INDC(NDS)-0833, 2021). A site's number counts its element's sites in the structure's order.", "The gradients are those of the magnetic state, whose order, uneven filling of the orbitals or slight distortion can give a site a gradient or an asymmetry that the structure's symmetry forbids. Where it makes a site's atoms differ, the largest is given. An NQR line leaves out the hyperfine field of that order, which would split it.", "The remaining notes are on the crystal's structure and ground state.", "r²SCAN+U can choose the wrong magnetic order, or give one to a crystal that really has none.", "A U can give moments to a compound with one d electron that really has none, as it does the metal SrVO₃, and VO₂, whose ions really pair.", "With a U, an order of the d orbitals can distort a crystal far more than it really does."], "caution": "The crystal's structure or ground state is in some doubt; see the notes after the results.", "structure": {"cell": {"a": 4.059, "b": 8.228, "c": 4.019}, "sites": [["Ba", "1a", 0, 0, 0], ["Ti", "1b", 0, 0.5, 0.4968], ["Ti", "1d", 0.5, 0.5, 0.9975], ["Ti", "2h", 0.5, 0.2378, 0.498], ["O", "1b", 0, 0.5, 0.9982], ["O", "1c", 0.5, 0, 0.5068], ["O", "2g", 0, 0.2497, 0.5025], ["O", "2h", 0.5, 0.2496, 0.0051]], "relaxed_in": "r²SCAN+U (U = 1.4 eV on Ti)", "starting_structure": "a calculated one from the Alexandria database"}, "values": {"sites": {"Ba": {"Vzz_1e21_V_per_m2": -3.2, "asymmetry": 0.23, "isotope": "137Ba", "quadrupole_coupling_size_MHz": 18.3, "highest_NQR_line_MHz": 9.21}, "Ti1": {"Vzz_1e21_V_per_m2": -1.07, "asymmetry": 0.53, "Vzz_axis": "along c (towards a neighbouring O)", "isotope": "49Ti", "quadrupole_coupling_size_MHz": 6.39, "highest_NQR_line_MHz": 1.33}, "Ti2": {"Vzz_1e21_V_per_m2": -1.72, "asymmetry": 0.17, "Vzz_axis": "along b (towards a neighbouring O)", "isotope": "49Ti", "quadrupole_coupling_size_MHz": 10.3, "highest_NQR_line_MHz": 2.19}, "Ti3": {"Vzz_1e21_V_per_m2": 1.63, "asymmetry": 0.47, "Vzz_axis": "towards a neighbouring O", "isotope": "49Ti", "quadrupole_coupling_size_MHz": 9.74, "highest_NQR_line_MHz": 2.04}, "O1": {"Vzz_1e21_V_per_m2": -4.26, "asymmetry": 0.09, "isotope": "17O", "quadrupole_coupling_size_MHz": 2.64, "highest_NQR_line_MHz": 0.79}, "O2": {"Vzz_1e21_V_per_m2": 2.66, "asymmetry": 0.28, "isotope": "17O", "quadrupole_coupling_size_MHz": 1.65, "highest_NQR_line_MHz": 0.486}, "O3": {"Vzz_1e21_V_per_m2": -3.76, "asymmetry": 0.29, "isotope": "17O", "quadrupole_coupling_size_MHz": 2.33, "highest_NQR_line_MHz": 0.686}, "O4": {"Vzz_1e21_V_per_m2": -3.63, "asymmetry": 0.12, "isotope": "17O", "quadrupole_coupling_size_MHz": 2.25, "highest_NQR_line_MHz": 0.672}}}, "ground_state": {"method": "r²SCAN+U", "program": "dft", "energy_above_hull_meV_per_atom": 62, "magnetic_order": "antiferromagnetic"}, "notes_on_the_results": {"notes": ["The remaining notes are on the crystal's structure and ground state.", "The crystal's structure is within 0.1 Å of space group P4/mmm.", "The crystal's relaxation began in space group P4/mmm with 11 atoms in the primitive cell, and didn't keep that symmetry.", "The lowest calculated mixture of competing phases rests on the fitted energy of Ti, with which that metal's compounds are usually off by 0.1 eV for each of its atoms, and seldom by over 0.3. Alloys and other metal-rich compounds of Ti are left out in r²SCAN+U, and one of them might lower the mixture.", "Against the structure on which the magnetic orders were first compared, the lowest one's relaxation strains the crystal by up to 1.2%.", "The electrons with a U may settle in several states, and this is the lowest that a search found in this cell."]}, "run_times": {"this_property": ["r²SCAN+U single point with electric field gradients (22 atoms, 400 k-points, spin-polarised): 60 s on 16 vCPUs (AMD EPYC)."]}}